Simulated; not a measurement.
{"formula": "Y3AgAl8", "space_group": "R3m", "property": "optical response and colour of a metal", "method": {"name": "r²SCAN", "program": "dft", "known_error": "In our tests on 21 metals, its reflectance near 633 nm missed the measured one by 4 percentage points in the median, but by 19 to 28 in copper, TiN and AuAl₂, and in an earlier test by 38 in VN."}, "notes": ["The spectrum is that of independent particles, without local fields or spin–orbit coupling. The free electrons' damping isn't calculated, but taken as 0.1 eV. The transitions between bands are smeared by 0.1 eV, and their lifetimes, which would smooth peaks and dips, are left out.", "A reflectance is a flat surface's at normal incidence, and the colour is that of its mirror reflection in daylight. They and ε are means over polarisations. The film is free-standing and has that mean ε, and the sunlight is AM1.5G. The sphere is far smaller than the wavelength, and a value for a range is a mean over photon energy. The dip is the lowest clear local minimum from 390 to 750 nm, and its place is only rough.", "The lowest plasmon is taken as the first energy at which ε₁ rises through zero with an ε₂ under 2, or under 5 if that zero is sharp. The strongest peak of energy loss can lie far higher. Over 8 eV ε₁ often grazes zero, so the plasmon can be many eV wide, and another zero could have counted. Its energy hasn't been tested against measurement."], "values": {"unscreened_plasma_energy_of_free_electrons_eV": 3.05, "least_unscreened_plasma_energy_over_polarisations_eV": 2.46, "polarisation_of_plasmon_and_onset": "across c", "lowest_plasmon_eV": 14.3, "interband_onset_eV": null, "reflectance_percent": {"450 nm": 60, "550 nm": 63, "633 nm": 62, "650 nm": 61}, "permittivity_at_633_nm": {"ε1": -2.5, "ε2": 33}, "dip_in_reflectance": {"wavelength_nm": 410, "reflectance_percent": 57}, "interband_ε2": {"0.5 eV": 121, "0.75 eV": 62, "1 eV": 39, "1.25 eV": 29, "1.5 eV": 28, "2 eV": 32, "3 eV": 16, "5 eV": 6.3}, "plasmonic_quality_−ε1/ε2_at_633_nm": 0.08, "colour_CIELAB": {"L*": 83, "a*": -1, "b*": 3, "C*": 3}, "sunlight_absorbed_by_an_opaque_piece_percent": 36, "daylight_through_a_10_nm_film_percent": 16, "width_of_hyperbolic_range_eV": 0.0, "absorption_of_a_small_sphere_in_water_um2_per_um3": {"400 to 700 nm": 12, "700 to 1350 nm": 4.6}, "mean_interband_ε2_from_800_to_2500_nm": 48}, "structure": {"cell": {"a": 5.533, "c": 26.727}, "sites": [["Y", "3a", 0, 0, 0], ["Y", "3a", 0, 0, 0.1291], ["Y", "3a", 0, 0, 0.5092], ["Ag", "3a", 0, 0, 0.6424], ["Al", "3a", 0, 0, 0.3151], ["Al", "3a", 0, 0, 0.8155], ["Al", "9b", 0.1649, 0.8351, 0.3994], ["Al", "9b", 0.1678, 0.8322, 0.8982]], "relaxed_in": "r²SCAN", "starting_structure": "a calculated one from the Alexandria database"}, "ground_state": {"method": "r²SCAN", "program": "dft", "energy_above_hull_meV_per_atom": 108, "magnetic_order": "none"}, "notes_on_the_results": {"notes": ["The free electrons' plasma energy is 3.05 eV (3.3 across c and 2.5 along c). The plasmon is given for light polarised across c, where the crystal conducts best. That polarisation's ε₁ first rises through zero at 1.43 eV, but with an ε₂ of 26 that is too damped to count as a plasmon. The lowest zero that is sharp, or has little loss, is the plasmon at 14.30 eV.", "For light polarised across c, the ε₂ of the transitions between bands is already over 1 at 0.3 eV, the lowest energy that is looked at, so no onset is given. A clear window, in which it stays under 1 just above the plasmon, is looked for only where the plasmon lies under 5 eV.", "The absorption of a small sphere of it in water has no strong, clear peak between 0.5 and 5 eV, but rises to 72 μm² per μm³ by 5 eV. The sphere's plasmon needs ε₁ near −3.5 and a small ε₂.", "From 1.44 eV to 1.69 eV, ε₁ is negative for one polarisation and positive for another. But to count as hyperbolic it has to be larger in size than ε₂ in both, and no such range is 0.05 eV wide. Within that stretch it comes nearest at 1.60 eV, where ε is 3.5 + 27i across c and −0.95 + 31i along c."]}, "run_times": {"this_property": ["r²SCAN single point with independent-particle optics (12 atoms, 256 k-points, 125 bands, k·p interpolation between the k-points): 84 s on 4 vCPUs (Intel Xeon)."]}}